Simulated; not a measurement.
{"formula": "Ba3PtAu", "space_group": "Cmmm", "property": "orbital make-up of the electronic states", "method": {"name": "r²SCAN, with Löwdin's projections of the states", "program": "our DFT code", "known_error": "In our tests on 61 crystals, our DFT code and VASP agreed within 0.05 eV on a centre and 1 point on a share nine times in ten, but another choice of orbitals often changes a share by 10 to 60% of itself, and typically moves a centre by 0.1 eV, or by 0.3 for an early metal's d and 0.7 for a metal's p."}, "notes": ["Our DFT code projects the states on free atoms' orbitals, made orthogonal by Löwdin's method, and our own script averages over energy, so counts and shares are approximate.", "A shell's centre is the mean energy of the middle 80% of its filled states, over all its element's atoms, and its marks are the means around their 10% and 90% points. Its count includes its share of the bonds, so a formally empty shell has one too.", "Energies are from the Fermi level, and states are counted down to −12 eV, or −17 for Ba 5p. A shell may have gaps between its marks, so its centre is a mean and needn't be a level. Weight in a distant band can pull a mark far out, and the centre too.", "Densities of states are of both spins, and are converged to about 5%, except beside narrow peaks and in dips. Those at the Fermi level are averaged over about 0.1 eV, so beside a steep edge they take in its tail.", "The rest of the states lies in shells that aren't named, such as most elements' outer s, or in no orbital, as between the atoms. Most metals' empty p shells aren't projected on, so their neighbours' counts and shares take in part of that weight.", "The empty d shell of Ba is projected on for the shares, and not for the counts.", "The d shell of Ba is wide enough to take in part of the neighbours' states, so its weight at the Fermi level can be too high.", "These states are calculated without spin–orbit coupling, which would split Au 5d, Ba 5p and Pt 5d."], "values": {"filled_shells": {"Ba 5p": {"electrons_per_atom": 6.0, "centre_eV": -14.26, "lower_mark_eV": -14.6, "upper_mark_eV": -14.0}, "Pt 5d": {"electrons_per_atom": 9.5, "centre_eV": -3.03, "lower_mark_eV": -3.3, "upper_mark_eV": -2.8}, "Au 5d": {"electrons_per_atom": 9.9, "centre_eV": -4.42, "lower_mark_eV": -4.6, "upper_mark_eV": -4.3}}, "states_at_the_fermi_level_per_eV_per_atom": 0.79, "mean_states_per_eV_per_atom_in_ranges_from_the_fermi_level": {"−1.5 to 0 eV": 0.4, "−0.3 to 0 eV": 0.49, "0 to 0.3 eV": 0.74, "0 to 1.5 eV": 1.02}, "shares_at_the_fermi_level_percent": {"Ba 5d": 66, "Pt 5d": 2, "Au 5d": 1, "the rest": 31}, "states_at_the_fermi_level_per_eV_per_atom_of_its_element": {"Ba 5d": 0.87, "Pt 5d": 0.065, "Au 5d": 0.033}}, "structure": {"cell": {"a": 11.088, "b": 15.576, "c": 4.501}, "sites": [["Ba", "4i", 0, 0.3501, 0], ["Ba", "8q", 0.1822, 0.1235, 0.5], ["Pt", "4e", 0.25, 0.25, 0], ["Au", "2a", 0, 0, 0], ["Au", "2c", 0.5, 0, 0.5]], "relaxed_in": "r²SCAN", "starting_structure": "a calculated one from the Alexandria database"}, "ground_state": {"method": "r²SCAN", "program": "our DFT code", "energy_above_hull_meV_per_atom": 69, "magnetic_order": "none"}, "notes_on_the_results": {"notes": ["Within 1.5 eV of the Fermi level the density of states, per eV and atom and averaged over about 0.1 eV, is highest (1.48) at +1.25 eV. Unaveraged, it is under 0.002, as in a gap or a very light band, from about −2.64 to −1.14 eV."]}, "run_times": {"this_property": ["Our DFT code, r²SCAN single point with density of states, 2 runs (10 atoms, 128 k-points, 960-point k-mesh for the density of states): 41 to 50 s each on 16 vCPUs (AMD EPYC).", "Of these, the runs added for the analysis of the shells (methods run: r²SCAN) used 11 vCPU-minutes.", "Of these, the runs added for the analysis of the Fermi level (methods run: r²SCAN) used 13 vCPU-minutes.", "A calculation may also rest on runs that weren't added for it."]}}